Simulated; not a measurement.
{"formula": "Tm4(Te4O10)(SO4)4", "space_group": "P-1", "property": "electric field gradients and quadrupole couplings", "method": {"name": "r²SCAN", "program": "our DFT code", "known_error": "In our tests on 74 crystals, 83 quadrupole couplings of various elements lay typically 10% from the measured ones, and within 25% four times in five, though small ones can be far off."}, "notes": ["The gradients are for atoms at rest. Vzz is the tensor's principal value of largest size. A coupling is the size of eQVzz/h, for the isotope's tabulated quadrupole moment Q (Stone, IAEA, INDC(NDS)-0833, 2021). A site's number counts its element's sites in the structure's order.", "Spin–orbit coupling is left out, which can move the gradients at and beside Te. In our tests it moved some heavy elements' by next to nothing, and Bi's in Bi₂Se₃ by over half.", "Any hyperfine field from the 4f moments of Tm is left out.", "The remaining notes are on the crystal's structure and ground state.", "Tm is calculated as trivalent, with its 4f electrons held in the core, so their moment and levels are left out. Its PAW file is pslibrary's, regenerated with an added f projector that was set by agreement with VASP.", "Tm's empty 4f level may really lie below the conduction band, and narrow the gap.", "The gap in r²SCAN is usually too narrow, unless a real 4f level lies inside it.", "The ground state's values with spin–orbit coupling are our DFT code's without it, plus the changes that VASP finds in r²SCAN, since our DFT code can't add it with our PAW files that hold 4f electrons in the core."], "caution": "Some of these results are doubtful; see the notes after them.", "structure": {"cell": {"a": 5.354, "b": 8.223, "c": 13.249, "alpha": 88.67, "beta": 87.47, "gamma": 72.76}, "sites": [["Tm", "2i", 0.0958, 0.2303, 0.3793], ["Tm", "2i", 0.2339, 0.2257, 0.8737], ["Te", "2i", 0.4495, 0.573, 0.3641], ["Te", "2i", 0.4581, 0.4447, 0.1164], ["S", "2i", 0.1152, 0.0839, 0.1263], ["S", "2i", 0.2684, 0.0779, 0.6211], ["O", "2i", 0.0526, 0.1891, 0.2185], ["O", "2i", 0.1294, 0.5886, 0.1327], ["O", "2i", 0.1034, 0.9835, 0.8925], ["O", "2i", 0.1505, 0.1667, 0.7147], ["O", "2i", 0.1534, 0.1968, 0.0426], ["O", "2i", 0.1498, 0.9443, 0.5978], ["O", "2i", 0.2172, 0.2068, 0.5383], ["O", "2i", 0.2534, 0.5659, 0.5768], ["O", "2i", 0.3092, 0.4016, 0.332], ["O", "2i", 0.3583, 0.944, 0.1391], ["O", "2i", 0.3898, 0.406, 0.9619], ["O", "2i", 0.4086, 0.419, 0.7727], ["O", "2i", 0.4473, 0.9947, 0.3685]], "relaxed_in": "r²SCAN", "starting_structure": "a measured one from the Crystallography Open Database"}, "values": {"sites": {"Tm1": {"Vzz_1e21_V_per_m2": null}, "Tm2": {"Vzz_1e21_V_per_m2": null}, "Te1": {"Vzz_1e21_V_per_m2": -50.6, "asymmetry": 0.32}, "Te2": {"Vzz_1e21_V_per_m2": -56.7, "asymmetry": 0.48}, "S1": {"Vzz_1e21_V_per_m2": -0.83, "asymmetry": 1.0, "isotope": "33S", "quadrupole_coupling_size_MHz": 1.4, "highest_NQR_line_MHz": 0.807}, "S2": {"Vzz_1e21_V_per_m2": 0.45, "asymmetry": 0.72, "isotope": "33S", "quadrupole_coupling_size_MHz": 0.748, "highest_NQR_line_MHz": 0.405}, "O1": {"Vzz_1e21_V_per_m2": 13.9, "asymmetry": 0.09, "Vzz_axis": "towards a neighbouring S", "isotope": "17O", "quadrupole_coupling_size_MHz": 8.63, "highest_NQR_line_MHz": 2.58}, "O2": {"Vzz_1e21_V_per_m2": 11.6, "asymmetry": 0.11, "Vzz_axis": "towards a neighbouring Te", "isotope": "17O", "quadrupole_coupling_size_MHz": 7.19, "highest_NQR_line_MHz": 2.15}, "O3": {"Vzz_1e21_V_per_m2": 14.1, "asymmetry": 0.15, "Vzz_axis": "towards a neighbouring S", "isotope": "17O", "quadrupole_coupling_size_MHz": 8.7, "highest_NQR_line_MHz": 2.6}, "O4": {"Vzz_1e21_V_per_m2": 13.7, "asymmetry": 0.09, "Vzz_axis": "towards a neighbouring S", "isotope": "17O", "quadrupole_coupling_size_MHz": 8.48, "highest_NQR_line_MHz": 2.54}, "O5": {"Vzz_1e21_V_per_m2": 13.9, "asymmetry": 0.03, "Vzz_axis": "towards a neighbouring S", "isotope": "17O", "quadrupole_coupling_size_MHz": 8.58, "highest_NQR_line_MHz": 2.57}, "O6": {"Vzz_1e21_V_per_m2": 13.8, "asymmetry": 0.02, "Vzz_axis": "towards a neighbouring S", "isotope": "17O", "quadrupole_coupling_size_MHz": 8.53, "highest_NQR_line_MHz": 2.56}, "O7": {"Vzz_1e21_V_per_m2": 13.7, "asymmetry": 0.11, "Vzz_axis": "towards a neighbouring S", "isotope": "17O", "quadrupole_coupling_size_MHz": 8.5, "highest_NQR_line_MHz": 2.54}, "O8": {"Vzz_1e21_V_per_m2": 10.5, "asymmetry": 0.36, "Vzz_axis": "towards a neighbouring Te", "isotope": "17O", "quadrupole_coupling_size_MHz": 6.52, "highest_NQR_line_MHz": 1.91}, "O9": {"Vzz_1e21_V_per_m2": 10.7, "asymmetry": 0.2, "Vzz_axis": "towards a neighbouring Te", "isotope": "17O", "quadrupole_coupling_size_MHz": 6.61, "highest_NQR_line_MHz": 1.97}, "O10": {"Vzz_1e21_V_per_m2": 13.9, "asymmetry": 0.03, "Vzz_axis": "towards a neighbouring S", "isotope": "17O", "quadrupole_coupling_size_MHz": 8.59, "highest_NQR_line_MHz": 2.58}, "O11": {"Vzz_1e21_V_per_m2": 9.86, "asymmetry": 0.75, "Vzz_axis": "at 19° to its shortest bond (to Te)", "isotope": "17O", "quadrupole_coupling_size_MHz": 6.1, "highest_NQR_line_MHz": 1.68}, "O12": {"Vzz_1e21_V_per_m2": 10.1, "asymmetry": 0.87, "Vzz_axis": "at 22° to its shortest bond (to Te)", "isotope": "17O", "quadrupole_coupling_size_MHz": 6.24, "highest_NQR_line_MHz": 1.68}, "O13": {"Vzz_1e21_V_per_m2": 13.8, "asymmetry": 0.09, "Vzz_axis": "towards a neighbouring S", "isotope": "17O", "quadrupole_coupling_size_MHz": 8.56, "highest_NQR_line_MHz": 2.56}}}, "ground_state": {"method": "r²SCAN", "program": "our DFT code", "energy_above_hull_meV_per_atom": 0, "magnetic_order_without_4f_moments": "none"}, "notes_on_the_results": {"notes": ["In 10²¹ V/m², Vzz comes out as +6.83 (asymmetry 0.77) at Tm1 and +12.1 (asymmetry 0.80) at Tm2. That isn't given as a value, since the 4f electrons are frozen as a round shell, which leaves out their own gradient.", "By Löwdin's projections, O1's p orbital along the axis of Vzz holds 1.45 electrons, and the two across it 1.79 each on average; O10's p orbital along the axis of Vzz holds 1.45 electrons, and the two across it 1.79 each on average; O3's p orbital along the axis of Vzz holds 1.44 electrons, and the two across it 1.79 each on average. These counts move charge from anions to cations, so they compare only between sites with like neighbours, and to about 0.03 electron. In our tests such counts followed large changes of a gradient, but not always those of about 10%.", "Where the asymmetry is near 1, Vzz's sign and axis say little."]}, "run_times": {"this_property": ["Our DFT code, r²SCAN single point with electric field gradients (38 atoms, 84 k-points): 34 s on 16 vCPUs (AMD EPYC).", "Our DFT code, r²SCAN single point (38 atoms, 84 k-points): 47 s on 16 vCPUs (AMD EPYC).", "Together these used 22 vCPU-minutes."]}}